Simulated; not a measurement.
{"formula": "MgCd7Te8", "space_group": "F-43m", "property": "point defect", "of": {"defect": "Li on Cd's site", "site": ["Cd", "24g", 0.0007, 0.25, 0.25]}, "method": {"name": "r²SCAN+rVV10 supercell at one k-point, searched from several starting structures in PBEsol, corrected for its size, and set against HSE06's band edges", "program": "VASP 6.6.1, with our DFT code for the band edges and the permittivity, and pydefect 0.10.1 for the correction", "known_error": "Twenty-four acceptors' levels were 0.26 eV from measured ones on average, and mostly too deep; formation energies were 0.5 eV off for Schottky and Frenkel pairs, nearly all in halides, and a like calculation of neutral oxygen vacancies was 0.8 eV off."}, "notes": ["Charges from +1 to −1 were calculated, in a supercell of 64 atoms whose images lie 13.0 Å apart. There, at one mean-value k-point, away from Γ, VASP relaxed nine defect structures with PBEsol, and then, with r²SCAN+rVV10, the best at each charge that the defect held. A relaxation stops, often at its first step in the second functional, once it is predicted to gain under 4 meV more in the first or 8 meV in the second, and that gain is counted. One that runs out of steps may have up to 50 meV left. The size correction (after Kumagai and Oba) uses a static permittivity of 9.9. Of two sites it is on the one that is lowest at a charge of −1, by 0.01 eV in PBEsol. Its other charges were started only there, and on another site its levels may differ.", "Only the nearest neighbours are listed, so longer bonds may be left out.", "The remaining notes are on the crystal's structure and ground state.", "The gap in r²SCAN+rVV10 is typically 20 to 30% too narrow, by our tests.", "With spin–orbit coupling a gap in r²SCAN+rVV10 is usually too narrow, so it needn't be nearer the real one than the gap without."], "caution": "The crystal's structure or ground state is in some doubt; see the notes after the results.", "values": {"host_band_gap_eV": 1.76, "stable_charges": [0, -1], "transition_levels": [{"charges": "0/-1", "above_valence_band_eV": 0.09, "below_conduction_band_eV": 1.67, "kind": "shallow acceptor"}], "formation_energy_with_fermi_level_at_valence_band_top_eV": {"+1": 1.26, "0": 1.01, "-1": 1.1}, "formation_energy_with_fermi_level_in_mid_gap_eV": 0.22, "growth_for_these_energies": {"favours_the_defect": "most", "chemical_potentials_from_elements_at_0_K_eV": {"Li": -1.72, "Cd": -0.94}, "in_equilibrium_with": ["solid CdTe from the Materials Project", "solid Li₂Te from the Materials Project", "solid MgTe₂ from the Materials Project"]}}, "structure": {"cell": {"a": 13.013}, "sites": [["Mg", "4a", 0, 0, 0], ["Cd", "4b", 0.5, 0.5, 0.5], ["Cd", "24g", 0.0007, 0.25, 0.25], ["Te", "16e", 0.1236, 0.1236, 0.1236], ["Te", "16e", 0.625, 0.625, 0.625]], "relaxed_in": "r²SCAN+rVV10", "starting_structure": "an ordered model of a disordered alloy, made by putting other elements into a structure from the Materials Project or the Crystallography Open Database and relaxing it with the learned potential PET-OMat"}, "ground_state": {"method": "r²SCAN+rVV10", "program": "our DFT code", "energy_above_hull_meV_per_atom": 1, "magnetic_order": "none"}, "notes_on_the_results": {"notes": ["Aligned by the mean electrostatic potential, HSE06's valence-band top lies 0.23 eV below r²SCAN+rVV10's, and its conduction-band bottom 0.17 eV above r²SCAN+rVV10's, whose gap is 1.36 eV with the supercell's settings. These values leave out spin–orbit coupling, which narrows the ground state's gap by 0.26 eV. Unless it is said below, a deep level stays put while those edges move, so its depth changes by that edge's shift.", "The level (0/−1) is shallow: no deeper state of its hole was found by a search that began in PBEsol, and a hydrogen-like model with a calculated band mass of 0.66 free-electron masses binds it by roughly 0.091 eV. No positive state was found to be stable in the gap (though the crossing (+1/−1) lies only 0.08 eV inside the valence band).", "At a charge of −1, it has 4 Te at 2.73 Å, where Cd had 4 Te at 2.82 Å.", "At a charge of +1 it or the atoms near it can rearrange, but the best such structure that was found misses being stable by 0.26 eV where it comes nearest: it has 4 Te at 2.62 to 2.79 Å, where Cd had 4 Te at 2.82 Å, and lies 0.6 Å off the site, and 2 Te atoms have moved 0.8 to 1.0 Å off their sites.", "These energies put the crystal 1 meV per atom above its competing phases of other formulas, which is within the functional's error, so it is taken as level with them, which narrows the chemical potentials' range or fixes them.", "With the Fermi level less than 0.66 eV below the conduction-band bottom its energy is below zero, so it would form until it had pushed the Fermi level back.", "The remaining notes are on the crystal's structure and ground state.", "The ground state's band edges weren't searched for again with spin–orbit coupling, so its gap with that may be too wide."]}, "run_times": {"this_property": ["Our DFT code, r²SCAN single point, 2 runs (16 atoms): 9 s (16 k-points) and 15 s (4×4×4 k-mesh) on 4 vCPUs (AMD EPYC).", "Our DFT code, r²SCAN single point with band energies, 3 runs (16 atoms): from 10 s (16 k-points, bands at 2 k-points) to 31 s (16 k-points, bands at 22 k-points) on 4 vCPUs, summing to 62 s.", "Our DFT code, HSE06 single point (16 atoms, 3×3×3 k-mesh): 90 s on 16 vCPUs (AMD EPYC).", "Our DFT code, r²SCAN DFPT Γ-point phonons, permittivity and Born charges with their ground state (16 atoms, 4×4×4 k-mesh, 4×4×4 k-mesh for the density and further k-points of its own for the field's response): 2.1 min on 16 vCPUs (AMD EPYC).", "pydefect, finite-size charge corrections, 8 runs: 2 to 3 s each on 4 vCPUs (AMD EPYC), summing to 22 s.", "Its runs, timed or not, include those on the perfect crystal, and any on an element, but not those behind its hull of competing phases."]}}